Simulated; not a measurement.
{"formula": "Rb2Pd(NO2)2Cl2", "space_group": "Cmce", "property": "phonon spectrum", "method": {"name": "harmonic phonons by finite displacements in r²SCAN", "program": "Our DFT code for the forces and phonopy 4.13 for the interpolation, with our own scripts for the force constants and sums", "known_error": "In our tests of r²SCAN, 11 of 136 crystals with a measured structure had an imaginary mode, and in 7 crystals whose lowest mode was at 20i to 73i cm⁻¹, VASP's lay within 9 cm⁻¹ of it."}, "notes": ["The force constants are from frozen waves at 6 distinct wavevectors, on a superlattice that is at least 15 Å across.", "The LO–TO splitting is from Born charges and ε∞ found by perturbation theory in our DFT code with r²SCAN.", "The optical frequencies at Γ are without the shift of the longitudinal modes.", "The zone's boundary is listed only where a wave doubles the cell.", "The dispersion's lines are in the reciprocal axes of the conventional cell, and run from Γ up to the wave that doubles the primitive cell. A point with * is interpolated, which is least sure for the lowest branches, and can make a real mode imaginary. At ζ = 0 the longitudinal modes have their shift for that direction.", "A negative frequency is an imaginary one.", "Wavevectors q are in the reciprocal axes of the conventional cell.", "The remaining notes are on the crystal's structure and ground state.", "In our tests on compounds of Rh, Ir, Pd, Pt or Au with oxygen or a halogen, the gap in r²SCAN was typically 30 to 50% narrower than HSE06's, which may itself be too wide."], "caution": "Some of these results are doubtful; see the notes after them.", "values": {"has_imaginary_modes": true, "most_imaginary_frequency_cm-1": -46, "most_imaginary_at": "Γ", "highest_frequency_cm-1": 1434, "optical_frequencies_at_gamma_cm-1": [-46, 37, 38, 39, 41, 43, 49, 52, 55, 56, 57, 58, 62, 63, 70, 73, 76, 76, 80, 88, 89, 93, 96, 97, 108, 114, 122, 123, 124, 132, 136, 138, 146, 148, 152, 247, 248, 259, 262, 275, 282, 283, 299, 329, 330, 350, 352, 513, 515, 628, 629, 837, 837, 839, 842, 1336, 1337, 1356, 1373, 1394, 1395, 1413, 1415], "highest_longitudinal_frequency_at_gamma_cm-1": 1433, "frequencies_at_zone_boundary_cm-1": {"q = (1, 0, 0)": [-42, 22, 26, 35, 35, 36, 38, 43, 46, 47, 50, 50, 57, 62, 63, 64, 64, 70, 70, 74, 76, 78, 80, 87, 91, 93, 98, 116, 121, 122, 122, 128, 132, 135, 136, 146, 146, 152, 246, 248, 259, 263, 278, 282, 291, 299, 328, 330, 352, 352, 512, 514, 628, 630, 837, 839, 842, 844, 1338, 1356, 1363, 1373, 1383, 1401, 1406, 1427], "q = (0, 0, 1/2)": [-36, -36, 27, 27, 35, 35, 37, 37, 50, 50, 52, 52, 58, 58, 62, 62, 72, 72, 76, 76, 82, 82, 83, 83, 96, 96, 98, 98, 117, 117, 127, 127, 131, 131, 148, 148, 149, 149, 248, 248, 263, 263, 282, 282, 285, 285, 333, 333, 351, 351, 514, 514, 630, 630, 837, 837, 840, 840, 1336, 1336, 1362, 1362, 1407, 1407, 1415, 1415], "q = (1/2, 1/2, 0)": [-34, -34, 23, 23, 38, 38, 43, 43, 48, 48, 55, 55, 57, 57, 62, 62, 67, 67, 71, 71, 75, 75, 86, 86, 101, 101, 101, 101, 119, 119, 124, 124, 131, 131, 147, 147, 149, 149, 247, 247, 263, 263, 284, 284, 286, 286, 333, 333, 352, 352, 514, 514, 630, 630, 838, 838, 840, 840, 1340, 1340, 1360, 1360, 1397, 1397, 1426, 1426], "q = (1, 0, 1/2)": [-34, -34, 25, 25, 37, 37, 44, 44, 48, 48, 54, 54, 56, 56, 61, 61, 69, 69, 72, 72, 79, 79, 84, 84, 99, 99, 100, 100, 121, 121, 128, 128, 129, 129, 145, 145, 148, 148, 247, 247, 264, 264, 284, 284, 286, 286, 333, 333, 352, 352, 513, 513, 630, 630, 839, 839, 840, 840, 1345, 1345, 1359, 1359, 1399, 1399, 1420, 1420], "q = (1/2, 1/2, 1/2)": [-33, -33, -32, -32, 42, 42, 43, 43, 52, 52, 52, 52, 54, 54, 59, 59, 71, 71, 71, 71, 78, 78, 93, 93, 95, 95, 101, 101, 118, 118, 126, 126, 139, 139, 145, 145, 147, 147, 247, 247, 259, 259, 284, 284, 288, 288, 330, 330, 352, 352, 514, 514, 629, 629, 838, 838, 840, 840, 1339, 1339, 1361, 1361, 1407, 1407, 1420, 1420]}, "dispersion_cm-1": {"(ζ, 0, 0)": {"ζ = 0": [-46, 0, 0, 0, 37, 38, 39, 41, 43, 49, 52, 55, 55, 57, 57, 62, 63, 71, 73, 76, 76, 80, 89, 93, 96, 97, 106, 108, 114, 122, 123, 124, 132, 136, 138, 146, 148, 152, 247, 248, 259, 262, 275, 283, 297, 299, 329, 330, 350, 352, 513, 515, 628, 629, 837, 839, 842, 843, 1337, 1356, 1364, 1373, 1394, 1395, 1413, 1415], "ζ = 1/2*": [-44, 15, 16, 35, 37, 38, 42, 42, 43, 47, 48, 53, 54, 59, 62, 62, 65, 65, 72, 72, 76, 80, 81, 90, 96, 97, 101, 115, 117, 122, 122, 125, 134, 135, 137, 146, 147, 152, 247, 247, 259, 262, 276, 283, 294, 299, 328, 330, 351, 352, 514, 514, 629, 629, 837, 839, 842, 843, 1338, 1356, 1364, 1373, 1387, 1397, 1410, 1422], "ζ = 1": [-42, 22, 26, 35, 35, 36, 38, 43, 46, 47, 50, 50, 57, 62, 63, 64, 64, 70, 70, 74, 76, 78, 80, 87, 91, 93, 98, 116, 121, 122, 122, 128, 132, 135, 136, 146, 146, 152, 246, 248, 259, 263, 278, 282, 291, 299, 328, 330, 352, 352, 512, 514, 628, 630, 837, 839, 842, 844, 1338, 1356, 1363, 1373, 1383, 1401, 1406, 1427]}, "(0, ζ, 0)": {"ζ = 0": [-46, 0, 0, 0, 37, 38, 39, 41, 43, 49, 52, 55, 56, 57, 57, 62, 69, 71, 76, 76, 80, 81, 88, 89, 93, 96, 97, 108, 114, 122, 124, 126, 132, 136, 138, 146, 152, 157, 247, 248, 259, 262, 275, 281, 283, 299, 330, 334, 350, 353, 513, 515, 628, 632, 837, 837, 839, 842, 1336, 1337, 1356, 1373, 1394, 1395, 1415, 1433], "ζ = 1/2*": [-36, -33, 17, 29, 34, 36, 44, 46, 47, 51, 53, 56, 57, 57, 59, 61, 64, 67, 72, 75, 81, 81, 84, 85, 95, 99, 102, 102, 116, 122, 124, 128, 128, 132, 145, 148, 149, 149, 246, 248, 263, 264, 283, 284, 286, 286, 332, 333, 351, 352, 512, 515, 629, 631, 837, 839, 840, 840, 1337, 1344, 1358, 1362, 1392, 1406, 1416, 1432], "ζ = 1": [-42, 22, 26, 35, 35, 36, 38, 43, 46, 47, 50, 50, 57, 62, 63, 64, 64, 70, 70, 74, 76, 78, 80, 87, 91, 93, 98, 116, 121, 122, 122, 128, 132, 135, 136, 146, 146, 152, 246, 248, 259, 263, 278, 282, 291, 299, 328, 330, 352, 352, 512, 514, 628, 630, 837, 839, 842, 844, 1338, 1356, 1363, 1373, 1383, 1401, 1406, 1427]}, "(0, 0, ζ)": {"ζ = 0": [-46, 0, 0, 0, 37, 38, 39, 41, 45, 49, 52, 55, 55, 57, 62, 63, 71, 71, 73, 76, 77, 80, 88, 89, 93, 96, 97, 108, 114, 122, 123, 126, 132, 136, 138, 148, 152, 153, 247, 248, 259, 262, 275, 281, 283, 299, 329, 336, 351, 352, 513, 515, 629, 631, 837, 837, 839, 842, 1336, 1337, 1356, 1373, 1395, 1413, 1413, 1415], "ζ = 1/4*": [-44, 6, 17, 17, 25, 35, 36, 45, 49, 51, 51, 56, 57, 58, 62, 65, 66, 71, 72, 76, 79, 85, 86, 89, 89, 95, 99, 108, 111, 121, 125, 127, 129, 135, 144, 147, 151, 151, 247, 248, 260, 264, 276, 282, 283, 295, 330, 335, 351, 352, 513, 515, 630, 631, 837, 837, 839, 842, 1336, 1337, 1358, 1369, 1399, 1413, 1414, 1414], "ζ = 1/2": [-36, -36, 27, 27, 35, 35, 37, 37, 50, 50, 52, 52, 58, 58, 62, 62, 72, 72, 76, 76, 82, 82, 83, 83, 96, 96, 98, 98, 117, 117, 127, 127, 131, 131, 148, 148, 149, 149, 248, 248, 263, 263, 282, 282, 285, 285, 333, 333, 351, 351, 514, 514, 630, 630, 837, 837, 840, 840, 1336, 1336, 1362, 1362, 1407, 1407, 1415, 1415]}}, "density_of_states": {"bin_width_cm-1": 100, "percent_of_modes": [37, 18, 12, 6, 0, 3, 3, 0, 6, 0, 0, 0, 0, 7, 5], "percent_imaginary": 3.3}, "mean_frequency_cm-1": null, "zero_point_energy_meV_per_atom": null, "vibrational_entropy_J_per_K_mol_atoms": null, "isochoric_heat_capacity_J_per_K_mol_atoms": null}, "structure": {"cell": {"a": 15.186, "b": 7.646, "c": 7.745}, "sites": [["Rb", "8d", 0.3632, 0, 0], ["Pd", "4a", 0, 0, 0], ["N", "8d", 0.1332, 0, 0], ["Cl", "8f", 0, 0.2146, 0.2151], ["O", "16g", 0.1741, 0.104, 0.9075]], "relaxed_in": "r²SCAN", "starting_structure": "a measured one from the Crystallography Open Database"}, "ground_state": {"method": "r²SCAN", "program": "our DFT code", "energy_above_hull_meV_per_atom": 48, "magnetic_order": "none"}, "notes_on_the_results": {"notes": ["There are imaginary modes at 6 of the 6 wavevectors that were calculated. The lowest calculated mode is 46i cm⁻¹ at Γ. It has 100% of its kinetic energy on O. O moves furthest. So the crystal would distort at 0 K, unless zero-point motion prevents it. Heat can make such a structure stable, which harmonic phonons can't show.", "The sums over the modes don't count as values, since they need every mode to be real. With every imaginary mode, which is 3.3% of all, taken as a real one of the same size, the sums over the zone give a mean frequency of 353 cm⁻¹, a zero-point energy of 65.6 meV per atom, and at 298 K an entropy of 34.0 and a heat capacity of 19.4 J/(K·mol of atoms). The lowest gap in the spectrum runs from 157 to 246 cm⁻¹."]}, "run_times": {"this_property": ["Our DFT code, r²SCAN single point (22 atoms, 48 k-points): 16 s on 4 vCPUs (AMD EPYC).", "Our DFT code, r²SCAN single point, 87 runs: from 10 s (22 atoms, 48 k-points) to 32 s (44 atoms, 24 k-points) on 16 vCPUs (AMD EPYC), summing to 32 min.", "Our DFT code, r²SCAN DFPT permittivity and Born charges with their ground state (22 atoms, 36 k-points, further k-points of its own for the field's response): 38 s on 16 vCPUs (AMD EPYC).", "phonopy, phonon spectrum and thermal properties from given force constants (22 atoms): 5 s on 4 vCPUs (AMD EPYC).", "phonopy, phonon density of states from given force constants (22 atoms): 3 s on 4 vCPUs (AMD EPYC).", "phonopy, phonon dispersion from given force constants (22 atoms): 2 s on 4 vCPUs (AMD EPYC).", "Together these used 8.7 vCPU-hours."]}}